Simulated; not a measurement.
{"formula": "FrVS2", "space_group": "C2/c", "property": "spin–orbit splittings at the band edges", "method": {"name": "r²SCAN with spin–orbit coupling", "program": "dft", "known_error": "In our tests on 11 semiconductors with no atom heavier than tellurium, r²SCAN's split-off energies were typically 5% under the measured ones (in Carrier and Wei, arXiv:cond-mat/0403409), while its gaps are usually too narrow, and its spin splittings have had only one test against measurement (Sakano et al., arXiv:1205.3005)."}, "notes": ["The bands, and so the gap, were made self-consistent with spin–orbit coupling, with no atom moved.", "The crystal has an inversion, which with time reversal keeps every level twofold, so no band's spins are split.", "Coordinates of k are in the reciprocal axes of the conventional cell.", "The remaining notes are on the crystal's structure and ground state.", "Nearly all the compounds of Fr from which the hull is built are copies of like elements' compounds, so a missing competing phase is likelier than usual."], "caution": "The crystal's structure or ground state is in some doubt; see the notes after the results.", "structure": {"cell": {"a": 7.487, "b": 12.547, "c": 5.563, "beta": 111.36}, "sites": [["Fr", "4e", 0, 0.1522, 0.25], ["V", "4e", 0, 0.5015, 0.25], ["S", "8f", 0.1797, 0.4026, 0.0914]], "relaxed_in": "r²SCAN+rVV10", "starting_structure": "a guess, made by putting other elements into another crystal's structure, with its cell estimated from like compounds, by learned potentials and a fit to DFT's volumes"}, "values": {"r²SCAN_gap_without_the_coupling_eV": 0.4, "r²SCAN_gap_with_the_coupling_eV": 0.4, "valence_top_at": "near k = (0.18, 0.99, −0.39)", "conduction_bottom_at": "near k = (0.51, 0.01, −0.01)", "valence_spin_splitting_meV": 0, "valence_spin_splitting_coefficient_α_eV_Å": 0, "conduction_spin_splitting_meV": 0, "conduction_spin_splitting_coefficient_α_eV_Å": 0}, "ground_state": {"method": "r²SCAN+rVV10", "program": "dft", "energy_above_hull_meV_per_atom": 61, "magnetic_order": "none"}, "notes_on_the_results": {"notes": ["Without the coupling, neither edge is a threefold level that lies clear of the other bands, so no split-off energy is given.", "The remaining notes are on the crystal's structure and ground state.", "In r²SCAN+rVV10, a gap as narrow as this crystal's is often half the real one, or less."]}, "run_times": {"this_property": ["r²SCAN single point, 2 runs (8 atoms): 7 s (36 k-points) and 21 s (175 k-points) on 4 vCPUs (Intel Xeon).", "r²SCAN single point with band energies (8 atoms, 96 k-points, bands at 176 k-points): 18 s on 16 vCPUs (Intel Xeon).", "r²SCAN single point with band energies (8 atoms, 96 k-points, bands at 25 k-points): 20 s on 4 vCPUs (Intel Xeon).", "r²SCAN+SOC single point with band energies (8 atoms, 75 k-points, with a search for the band edges over many further k-points): 3.9 min on 16 vCPUs (Intel Xeon).", "Together these used 71 vCPU-minutes."]}}